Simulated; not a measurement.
{"material": "amorphous La₀.₉Y₀.₁O₁.₀₉N₀.₂₇ on 4H-SiC", "family": "amorphous insulators on GaN and silicon carbide", "design": {"channel": "4H-SiC", "host": "La", "guest": "Y", "share": 0.1, "nitrogen": 0.2}, "what": "one cell of amorphous La₀.₉Y₀.₁O₁.₀₉N₀.₂₇", "formula": "La35Y4N11O42", "method": "Quenched from the melt with the learned potential PET-MAD, which also gave the vibrations, and relaxed with its cell in r²SCAN (our DFT code). The gap with vibrations is from one snapshot, so its difference from the gap at rest is noisy. A gap is at Γ. It passes over one filled level for every 20 anions, and up to as many empty ones that are spread over fewer than ten atoms. The optical permittivity is from r²SCAN in VASP.", "check_against_measurements": {"summary": "Barriers for holes were compared with 18 photoemission values from three groups, mostly of simple oxides on GaN. A change of insulator within one group's values was 0.63 eV off, against 1.03 eV for predicting no change, but among the metal oxides alone it was hardly better than predicting no change. Barriers for electrons failed the same check (1.6 eV off, no better than no change), and oxynitrides, the interface's own dipole and the other properties are unchecked.", "properties": {"barrier for holes": {"bar": "missed, with an error in a change of 0.63 eV, where 0.5 was allowed and predicting no change gives 1.03", "least_change_taken_as_resolved": "0.65 eV"}}, "failed": {"barrier for electrons": "an error in a change of 1.63 eV, against a bar of 0.50 and 1.60 for predicting no change"}}, "known_limit": "Against 12 measured cases on GaN and SiC, ten of this method's conduction edges were within about 0.8 eV, as often high as low. MgO's was about 3 eV too low, and that of an oxide of Al and Ti 1.5 eV too high. So a change in the barrier for electrons between insulators was no better than predicting none.", "caveats": ["By our own rule, a cell is partly crystallised if its cations' strongest Bragg peak is over half a perfect crystal's. Glassy ones have 0.15 to 0.4 of it, and some lie between.", "The hybrid's gaps of these glasses can miss those of real films by about 2 eV either way. Silica's is 9.9 eV against a measured 8.9 (Afanas'ev and Stesmans, 2000), and MgO's barriers on GaN are 2.3 eV for holes and 0.1 for electrons, against a measured 1.2 and 2.8 (Supardan and colleagues, 2019)."], "quench_ps": 14.4, "partly_crystallised": false, "density_g_cm3": 5.806, "optical_permittivity_zz": 4.665, "gap_ev": {"r2scan": 2.314, "hse06": 3.055, "dielectric_dependent_pbe0": 3.526, "dielectric_dependent_pbe0_with_vibrations": 3.46}, "cations": {"La": {"anions_around": 5.714, "median_bond_angstrom": 2.453}, "Y": {"anions_around": 6.0, "median_bond_angstrom": 2.291}}, "largest_force_left_ev_angstrom": 0.035, "structure_from_learned_potential": {"lattice_angstrom": [[11.951, 0.0, 0.0], [0.0, 11.951, 0.0], [0.0, 0.0, 11.951]], "sites_fractional": [["La", 0.897, 0.8926, 0.4822], ["O", 0.1049, 0.5473, 0.2877], ["O", 0.7139, 0.9769, 0.8501], ["La", 0.6141, 0.7844, 0.5042], ["La", 0.605, 0.6314, 0.172], ["O", 0.5145, 0.7755, 0.0948], ["La", 0.1365, 0.9235, 0.6908], ["O", 0.4744, 0.1246, 0.313], ["O", 0.9384, 0.4402, 0.9755], ["N", 0.1786, 0.4874, 0.759], ["Y", 0.5914, 0.8764, 0.9554], ["La", 0.9327, 0.6641, 0.2904], ["Y", 0.0659, 0.4935, 0.1156], ["O", 0.6774, 0.5267, 0.0227], ["La", 0.7108, 0.0423, 0.6708], ["La", 0.1736, 0.9037, 0.3897], ["N", 0.7544, 0.8367, 0.6217], ["La", 0.2774, 0.0167, 0.9421], ["La", 0.2839, 0.6297, 0.2478], ["O", 0.6607, 0.2293, 0.9922], ["O", 0.9029, 0.2077, 0.1033], ["La", 0.427, 0.9832, 0.6821], ["O", 0.0383, 0.26, 0.7714], ["O", 0.8189, 0.0276, 0.3301], ["O", 0.7457, 0.461, 0.7359], ["O", 0.1407, 0.8763, 0.8961], ["O", 0.8764, 0.473, 0.2165], ["La", 0.1585, 0.6721, 0.8832], ["La", 0.9996, 0.1077, 0.275], ["La", 0.3291, 0.4228, 0.9894], ["La", 0.7816, 0.3659, 0.0778], ["La", 0.8518, 0.8313, 0.7882], ["N", 0.4331, 0.3528, 0.5355], ["O", 0.7775, 0.7106, 0.1707], ["La", 0.8493, 0.6452, 0.9918], ["O", 0.011, 0.673, 0.0865], ["O", 0.2921, 0.3166, 0.3338], ["La", 0.9627, 0.4522, 0.7757], ["La", 0.9809, 0.1789, 0.5816], ["La", 0.6082, 0.5591, 0.8297], ["O", 0.4089, 0.0666, 0.0858], ["O", 0.9551, 0.4937, 0.5549], ["N", 0.9868, 0.8617, 0.2776], ["La", 0.61, 0.3294, 0.6249], ["O", 0.4396, 0.317, 0.117], ["O", 0.6975, 0.7362, 0.8907], ["N", 0.6521, 0.0001, 0.1056], ["O", 0.1692, 0.2497, 0.5548], ["O", 0.5559, 0.6254, 0.6413], ["La", 0.3234, 0.1628, 0.4656], ["La", 0.6487, 0.0852, 0.3931], ["Y", 0.5592, 0.1737, 0.1414], ["O", 0.7608, 0.1921, 0.537], ["O", 0.4443, 0.9299, 0.8659], ["N", 0.5423, 0.1495, 0.7113], ["O", 0.7944, 0.7145, 0.4223], ["O", 0.5716, 0.9722, 0.5396], ["La", 0.3845, 0.5219, 0.6285], ["La", 0.1417, 0.4, 0.4188], ["La", 0.812, 0.353, 0.37], ["La", 0.232, 0.2924, 0.7345], ["Y", 0.7728, 0.8906, 0.2091], ["O", 0.0295, 0.0388, 0.466], ["N", 0.1227, 0.0735, 0.0823], ["N", 0.4671, 0.4138, 0.8112], ["O", 0.0629, 0.8058, 0.5334], ["O", 0.2814, 0.2318, 0.9208], ["N", 0.6765, 0.4443, 0.4679], ["O", 0.617, 0.8775, 0.3243], ["O", 0.2095, 0.0866, 0.3238], ["O", 0.2476, 0.5574, 0.4889], ["La", 0.2778, 0.1944, 0.1746], ["La", 0.7934, 0.0734, 0.9953], ["La", 0.4955, 0.2283, 0.879], ["La", 0.1071, 0.6294, 0.6051], ["N", 0.9639, 0.6563, 0.8098], ["O", 0.9879, 0.2666, 0.3934], ["O", 0.2921, 0.8211, 0.2556], ["O", 0.2858, 0.9719, 0.538], ["N", 0.2362, 0.5732, 0.062], ["O", 0.1602, 0.3388, 0.0935], ["La", 0.0584, 0.2248, 0.979], ["La", 0.4904, 0.3832, 0.3472], ["O", 0.6683, 0.2723, 0.26], ["La", 0.7754, 0.5765, 0.5706], ["O", 0.2608, 0.0661, 0.752], ["La", 0.4574, 0.9202, 0.2144], ["La", 0.0544, 0.8755, 0.0876], ["O", 0.22, 0.7481, 0.7104], ["O", 0.9344, 0.997, 0.6829], ["O", 0.8726, 0.8948, 0.0311], ["O", 0.4637, 0.5633, 0.2839]]}, "structure_after_r2scan": {"lattice_angstrom": [[11.72, -0.246, 0.015], [-0.246, 11.984, 0.142], [0.015, 0.142, 12.313]], "sites_fractional": [["La", 0.8943, 0.8907, 0.4891], ["O", 0.1276, 0.5577, 0.275], ["O", 0.7164, 0.9686, 0.8623], ["La", 0.6042, 0.7861, 0.51], ["La", 0.59, 0.6224, 0.1302], ["O", 0.4851, 0.7756, 0.1003], ["La", 0.1342, 0.9256, 0.6875], ["O", 0.4769, 0.1254, 0.3052], ["O", 0.9549, 0.4193, 0.983], ["N", 0.1528, 0.4908, 0.7585], ["Y", 0.5747, 0.8786, 0.9619], ["La", 0.9373, 0.6565, 0.3023], ["Y", 0.0713, 0.4951, 0.1142], ["O", 0.693, 0.5151, 0.0025], ["La", 0.715, 0.0397, 0.6832], ["La", 0.1731, 0.9009, 0.3946], ["N", 0.749, 0.8173, 0.6301], ["La", 0.2706, 0.0256, 0.938], ["La", 0.2974, 0.6482, 0.2092], ["O", 0.6684, 0.2215, 0.9925], ["O", 0.9015, 0.2014, 0.1159], ["La", 0.426, 0.9952, 0.6855], ["O", 0.0242, 0.2581, 0.7758], ["O", 0.8171, 0.0229, 0.3372], ["O", 0.7555, 0.4593, 0.7134], ["O", 0.1357, 0.8787, 0.9016], ["O", 0.8929, 0.4761, 0.2091], ["La", 0.1526, 0.6791, 0.8854], ["La", 0.998, 0.1068, 0.2802], ["La", 0.3368, 0.4202, 0.9895], ["La", 0.7862, 0.3615, 0.0807], ["La", 0.8425, 0.8245, 0.788], ["N", 0.4461, 0.3305, 0.5263], ["O", 0.759, 0.6971, 0.1843], ["La", 0.849, 0.6689, 0.0097], ["O", 0.0239, 0.6765, 0.0871], ["O", 0.2941, 0.3154, 0.3337], ["La", 0.9516, 0.4528, 0.7972], ["La", 0.9808, 0.1775, 0.5779], ["La", 0.6258, 0.5595, 0.8157], ["O", 0.4098, 0.0705, 0.0793], ["O", 0.9534, 0.5274, 0.4734], ["N", 0.9897, 0.8584, 0.2908], ["La", 0.6252, 0.3205, 0.6154], ["O", 0.4489, 0.3176, 0.1155], ["O", 0.6703, 0.733, 0.9145], ["N", 0.648, 0.9906, 0.1154], ["O", 0.1663, 0.2676, 0.5578], ["O", 0.5587, 0.6141, 0.6273], ["La", 0.3114, 0.1716, 0.4698], ["La", 0.6453, 0.0836, 0.397], ["Y", 0.5637, 0.1742, 0.1397], ["O", 0.7659, 0.1841, 0.5438], ["O", 0.4345, 0.9342, 0.8639], ["N", 0.5569, 0.1507, 0.7233], ["O", 0.7842, 0.7327, 0.4146], ["O", 0.5793, 0.9752, 0.5524], ["La", 0.3995, 0.4963, 0.6197], ["La", 0.1457, 0.4126, 0.4073], ["La", 0.8244, 0.3616, 0.3626], ["La", 0.2137, 0.2988, 0.7404], ["Y", 0.7658, 0.8759, 0.2303], ["O", 0.0365, 0.0391, 0.4734], ["N", 0.1238, 0.0761, 0.0849], ["N", 0.4739, 0.4184, 0.8062], ["O", 0.0577, 0.8022, 0.54], ["O", 0.2735, 0.2388, 0.9205], ["N", 0.6842, 0.4402, 0.4585], ["O", 0.6014, 0.8903, 0.3378], ["O", 0.2087, 0.0818, 0.3243], ["O", 0.2524, 0.5509, 0.5044], ["La", 0.2805, 0.1922, 0.178], ["La", 0.798, 0.0581, 0.0114], ["La", 0.5023, 0.2331, 0.8763], ["La", 0.1146, 0.6258, 0.6077], ["N", 0.9446, 0.6551, 0.8282], ["O", 0.9921, 0.2652, 0.393], ["O", 0.2678, 0.8355, 0.2363], ["O", 0.2858, 0.9723, 0.5434], ["N", 0.2468, 0.575, 0.0413], ["O", 0.1655, 0.3398, 0.1019], ["La", 0.0569, 0.2292, 0.9879], ["La", 0.4995, 0.3811, 0.3386], ["O", 0.6739, 0.2827, 0.2519], ["La", 0.7775, 0.5797, 0.5518], ["O", 0.2589, 0.0781, 0.7491], ["La", 0.4522, 0.928, 0.215], ["La", 0.0681, 0.8768, 0.108], ["O", 0.2102, 0.7538, 0.7144], ["O", 0.9321, 0.9908, 0.6809], ["O", 0.8725, 0.8824, 0.0622], ["O", 0.4651, 0.556, 0.26]]}, "run_times": ["r²SCAN and HSE06 on the channel's crystal in our DFT code (8 atoms): 8 s on 16 vCPUs (Intel Xeon).", "melt, quench and vibrations of the glass with PET-MAD, 6 runs (92 atoms): 2,166 to 2,359 s each on 4 vCPUs (AMD EPYC).", "r²SCAN relaxation of the glass in our DFT code, 6 runs (92 atoms): 174 to 456 s each on 16 vCPUs (AMD EPYC).", "levels of the glass in our DFT code, once with HSE06 and twice with dielectric-dependent PBE0, 6 runs (92 atoms): 299 to 499 s each on 16 vCPUs (AMD EPYC, Intel Xeon).", "melt and quench of the insulator on the channel with PET-MAD, 10 runs (271 atoms): 643 to 1,939 s each on 16 vCPUs (AMD EPYC, Intel Xeon).", "r²SCAN relaxation of the stack in our DFT code, 10 runs (367 atoms): 339 to 830 s each on 16 vCPUs (AMD EPYC, Intel Xeon)."]}